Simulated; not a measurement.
{"formula": "Sm3SbO3", "space_group": "C2/m", "property": "orbital make-up of the electronic states", "method": {"name": "r²SCAN, with Löwdin's projections of the states", "program": "our DFT code", "known_error": "In our tests on 61 crystals, our DFT code and VASP agreed within 0.05 eV on a centre and 1 point on a share nine times in ten, but another choice of orbitals often changes a share by 10 to 60% of itself, and typically moves a centre by 0.1 eV, or by 0.3 for an early metal's d and 0.7 for a metal's p."}, "notes": ["Our DFT code projects the states on free atoms' orbitals, made orthogonal by Löwdin's method, and our own script averages over energy, so counts and shares are approximate.", "A shell's centre is the mean energy of the middle 80% of its filled states, over all its element's atoms, and its marks are the means around their 10% and 90% points. Its count includes its share of the bonds, so a formally empty shell has one too.", "What a shell has below the lowest energy that is counted, as in the 2s bands of N, O and F, is left out, so its count can be short.", "Energies are from the valence-band top, and states are counted down to −12 eV, or −17 for Sb 5s. A shell may have gaps between its marks, so its centre is a mean and needn't be a level. Weight in a distant band can pull a mark far out, and the centre too.", "The shares of the highest filled and the lowest empty state are means over any states that are degenerate with them. Those within 0.3 eV can differ, since a flatter band nearby can outweigh that state.", "The rest of the states lies in shells that aren't named, such as most elements' outer s, or in no orbital, as between the atoms. Most metals' empty p shells aren't projected on, so their neighbours' counts and shares take in part of that weight.", "The d shell of Sm is wide enough to take in part of the neighbours' states, so its weight in the filled states can be too high.", "These states are calculated without spin–orbit coupling, which would split Sb 5p.", "The remaining notes are on the crystal's structure and ground state.", "Sm is calculated as trivalent, with its 4f electrons held in the core, so their moment and levels are left out. Its PAW file is pslibrary's, regenerated with an added f projector that was set by agreement with VASP.", "Sm's empty 4f level may really lie below the conduction band, and narrow the gap.", "The ground state's values with spin–orbit coupling are our DFT code's without it, plus the changes that VASP finds in r²SCAN, since our DFT code can't add it with our PAW files that hold 4f electrons in the core."], "structure": {"cell": {"a": 13.421, "b": 3.962, "c": 11.985, "beta": 118.65}, "sites": [["Sm", "4i", 0.1196, 0, 0.442], ["Sm", "4i", 0.1287, 0, 0.8987], ["Sm", "4i", 0.3446, 0, 0.7931], ["Sb", "4i", 0.379, 0, 0.3188], ["O", "4i", 0.0638, 0, 0.1991], ["O", "4i", 0.3105, 0, 0.5898], ["O", "4i", 0.3382, 0, 0.9876]], "relaxed_in": "r²SCAN", "starting_structure": "a measured one from the Crystallography Open Database"}, "values": {"filled_shells": {"Sm 5d": {"electrons_per_atom": 1.5, "centre_eV": -4.72, "lower_mark_eV": -6.8, "upper_mark_eV": -1.6}, "Sb 5s": {"electrons_per_atom": 1.6, "centre_eV": -9.18, "lower_mark_eV": -9.6, "upper_mark_eV": -7.4}, "Sb 5p": {"electrons_per_atom": 4.0, "centre_eV": -2.17, "lower_mark_eV": -3.7, "upper_mark_eV": -1.0}, "O 2p": {"electrons_per_atom": 4.9, "centre_eV": -5.16, "lower_mark_eV": -6.0, "upper_mark_eV": -4.1}}, "shares_within_0.3_eV_of_the_valence_band_top_percent": {"Sb 5p": 66, "Sm 5d": 25, "O 2p": 6, "the rest": 2}, "shares_within_0.3_eV_of_the_conduction_band_bottom_percent": {"Sm 5d": 79, "O 2p": 6, "Sb 5p": 2, "the rest": 13}, "shares_of_the_highest_filled_state_percent": {"Sb 5p": 68, "Sm 5d": 23, "O 2p": 7, "the rest": 2}, "shares_of_the_lowest_empty_state_percent": {"Sm 5d": 78, "O 2p": 7, "Sb 5p": 2, "the rest": 13}}, "ground_state": {"method": "r²SCAN", "program": "our DFT code", "energy_above_hull_meV_per_atom": 23, "magnetic_order_without_4f_moments": "none"}, "notes_on_the_results": {"notes": ["The remaining notes are on the crystal's structure and ground state.", "At its size, the gap in r²SCAN is typically 20 to 40% too narrow, by our tests, and can be under half the real one."]}, "run_times": {"this_property": ["Our DFT code, r²SCAN single point with density of states (14 atoms, 8×8×8 k-mesh, 15×15×15 k-mesh for the density of states): 2.7 min on 16 vCPUs (AMD EPYC)."]}}